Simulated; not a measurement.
{"material": "amorphous SiO₂/largely crystalline HfO₂ with an oxide layer of 75% P and 25% Y", "family": "dipole layers between amorphous silica and largely crystalline hafnia", "design": {"dopant": "P", "codopant": "Y", "share": 25}, "added_cations_1e14_per_cm2": {"P": 5.44, "Y": 1.81}, "method": "Learned potentials made this structure. NEP89 quenched the two films, and PET-MAD relaxed them, and then, with every mass set to 25 u, melted the middle of the stack at 5000 K, held it at 3200 K for 4.5 ps, cooled it to 1400 K in 9 ps and then to 100 K, and relaxed it. r²SCAN at 500 eV (PAW, Γ point, dipole correction) then relaxed it for up to 12 steps, towards 0.12 eV/Å. Atoms tagged 0 stayed where the potentials put them, and those tagged 2 moved as one body. The undoped stacks' and crystalline oxides' values were calculated beforehand in the DFT code, with the same PAW files. A threshold shift is the vacuum step of a blank, which is the same stack with a layer of HfO₂, less this stack's. Each film's order is measured by the strongest Bragg peak of its outermost 12 cations, which is 1 in a perfect crystal. With only that many atoms, even a glass has a sizeable peak by chance. They are mostly atoms that are held during the melt, so either film can be less ordered nearer the layer. A cell counts only if a chain of bonds to oxygen joins the silica to the hafnia. By our own rule, a bond is within 1.25 times the sum of two covalent radii, or 3.1 Å for Ag, Cd, Hg, Tl, Pb, Bi and Po. This test wasn't applied to the blank's cells, or to those of the check against measurements. In trials with P alone, no chain of bonds joined the silica to the hafnia in 3 of 16 cells. The shift of such a cell is that of two separate faces with the oxide between them, and not of a bonded gate stack.", "check_against_measurements": "This method missed its check: for six elements, differences between mean shifts were 0.32 V off, where 0.25 was allowed and predicting no change gives 0.44. That supports a large change's direction, and not its size. The other quantities are unchecked. No measured shift was compared for P. Measured with Y alone, in other stacks: −0.14 V for 0.1 nm of its oxide, and −0.22 V for 0.7 nm (Zheng et al., IEEE Transactions on Electron Devices, 2022).", "limits": "There is no silicon channel, gate metal or fixed charge, and the layer was put at the interface by hand. The potentials have no explicit long-range electrostatics. PET-MAD's energies favour large dipoles more than r²SCAN's do, so it probably exaggerates differences between layers. The slab's free faces can set its gap. The melt's height is fixed by an assumed volume for each oxide, which the added thickness mostly repeats.", "zero_of_the_shifts": "The blank only adds HfO₂ to HfO₂, which should shift nothing, yet its vacuum step lies 0.26 ± 0.05 V from that of the stack with no layer, for an unknown cause. So the zero of these shifts is unsure by about that much, and those from the blank were mostly more negative than the measured ones.", "threshold_shift_of_all_cells_V": {"mean": -0.42, "standard_error": 0.111, "cells": 114, "mean_from_the_stack_with_no_layer": -0.139}, "r2SCAN": {"vacuum_step_hafnia_less_silica_eV": -0.541, "slab_gap_eV": 4.17, "highest_filled_state_shares": {"O": 0.96, "Si": 0.0, "Hf": 0.02, "Y": 0.0, "P": 0.02}, "lowest_empty_state_shares": {"O": 0.39, "Si": 0.0, "Hf": 0.61, "Y": 0.0, "P": 0.0}, "threshold_shift_V": -0.629, "largest_force_left_eV_per_angstrom": 0.272, "dopants": {"P": {"effective_coordination_number": 3.94, "oxygen_bond_angstrom": 1.536, "share_of_its_oxygens_on_Si": 0.08, "share_of_its_oxygens_on_Hf": 0.58}, "Y": {"effective_coordination_number": 5.54, "oxygen_bond_angstrom": 2.275, "share_of_its_oxygens_on_Si": 0.08, "share_of_its_oxygens_on_Hf": 0.25}}, "strongest_Bragg_peak_of_the_outermost": {"Hf": 1.0, "Si": 0.69}, "fewest_bonds_to_cut_to_part_the_films": 3, "Si_O_Si_bridges": 47, "oxygens_on_one_Si": 2, "O_O_bonds": 0}, "structure_from_the_learned_potentials": {"cell_angstrom": [10.5, 10.5, 30.0], "elements": "O O O O O Si Si O O O O O O O Si O O Si O O O Si Si Si Si O O Si O O O Si O Si O O O O O O O Si O O O Si O Si O O Si Si O O Si O Si O O Si Si O O O Si O Si O O Si O Si Hf Hf Hf Hf Hf O O O O Hf O O Hf O Hf Hf Hf O O O O Hf O Hf O O O O O O O O O O O O O O O Hf Hf O Hf O Hf O O O Hf O Hf O O O O Hf O Hf O Hf Hf Hf O O O O O O O O O Hf Y O P O O P O O O O O O O P Y P P O O P O O O O O O", "tags": "11101111001111100001111010001011000001101101100001000001001011000110000121212121212221212211122211122221221121121221221211112211111121221221221111111111111111111111111111", "positions_angstrom": [[3.435, 8.471, 12.484], [2.321, 7.496, 10.301], [2.121, 4.52, 9.998], [6.349, 4.383, 5.719], [6.849, 9.038, 9.145], [3.202, 7.114, 11.61], [1.923, 4.421, 11.596], [4.686, 6.729, 11.162], [3.03, 7.819, 6.071], [0.044, 4.913, 8.449], [10.435, 0.215, 10.0], [8.142, 3.348, 12.123], [8.027, 10.457, 11.043], [6.639, 5.175, 11.515], [2.938, 9.967, 12.087], [4.617, 9.996, 6.239], [5.6, 1.878, 5.725], [1.66, 4.864, 8.506], [2.139, 3.711, 7.473], [2.458, 5.809, 12.245], [7.191, 7.808, 11.396], [6.686, 3.575, 11.426], [2.464, 8.825, 9.38], [7.954, 4.515, 5.983], [6.244, 6.569, 10.865], [3.749, 8.804, 8.42], [10.024, 2.492, 7.405], [2.183, 3.877, 5.852], [6.582, 2.987, 9.899], [4.959, 3.397, 7.798], [9.8, 9.719, 12.568], [9.611, 3.184, 11.472], [3.728, 3.622, 5.422], [8.817, 10.15, 6.119], [9.662, 0.844, 5.387], [1.021, 2.878, 5.257], [1.15, 9.013, 8.418], [5.448, 2.897, 12.234], [6.46, 6.455, 9.264], [2.187, 6.271, 7.91], [0.292, 4.241, 11.987], [4.067, 2.221, 11.686], [5.723, 0.973, 8.198], [9.3, 8.496, 9.829], [2.606, 10.008, 10.492], [6.803, 7.678, 8.27], [1.872, 5.429, 5.444], [10.202, 9.527, 8.902], [5.679, 7.827, 7.101], [3.89, 0.744, 12.34], [5.149, 3.364, 6.17], [10.038, 2.383, 5.777], [9.385, 9.998, 7.62], [8.171, 4.303, 7.598], [5.798, 0.552, 6.616], [4.17, 2.124, 10.059], [9.48, 3.697, 8.346], [8.848, 3.365, 5.237], [10.053, 1.725, 11.986], [4.233, 8.568, 6.906], [7.834, 8.956, 10.43], [9.378, 3.189, 9.875], [7.244, 10.468, 6.236], [8.555, 5.945, 5.466], [9.135, 7.288, 6.186], [2.776, 3.14, 12.088], [5.371, 2.36, 8.983], [8.223, 7.359, 7.545], [0.26, 7.228, 6.363], [1.817, 6.752, 6.399], [8.934, 8.699, 5.384], [9.596, 0.313, 11.385], [0.999, 1.335, 24.327], [5.242, 4.631, 20.513], [3.594, 3.086, 23.242], [10.305, 8.574, 20.597], [8.842, 6.585, 23.219], [3.946, 3.201, 21.182], [2.477, 4.834, 22.946], [3.904, 4.714, 19.052], [7.722, 4.836, 22.934], [2.317, 3.23, 19.115], [4.964, 3.09, 24.716], [7.406, 10.08, 24.752], [6.258, 1.334, 24.338], [8.996, 10.0, 21.206], [3.594, 6.587, 23.239], [6.74, 3.414, 17.774], [8.84, 10.085, 23.218], [2.151, 3.083, 24.763], [9.813, 4.757, 16.134], [1.62, 5.144, 20.15], [4.245, 0.49, 15.972], [6.259, 4.835, 24.336], [10.209, 3.085, 24.694], [1.003, 4.833, 24.329], [1.704, 8.085, 20.096], [6.152, 10.345, 20.651], [2.706, 2.033, 17.408], [5.004, 1.342, 22.757], [5.004, 8.336, 22.755], [7.408, 6.585, 24.75], [2.149, 6.586, 24.756], [3.672, 9.958, 21.124], [7.723, 8.335, 22.931], [10.251, 1.339, 22.737], [5.954, 2.785, 19.657], [8.872, 3.148, 21.132], [10.252, 8.339, 22.739], [6.789, 4.913, 16.356], [1.958, 5.708, 15.029], [6.26, 8.333, 24.334], [8.151, 6.692, 19.047], [7.407, 3.086, 24.752], [1.003, 8.336, 24.326], [4.2, 6.532, 20.992], [3.592, 10.088, 23.238], [4.963, 10.088, 24.71], [9.355, 6.576, 20.922], [2.148, 10.086, 24.76], [2.516, 10.013, 19.361], [6.873, 5.063, 19.196], [4.833, 1.323, 20.533], [6.864, 7.557, 20.181], [10.21, 6.586, 24.693], [4.963, 6.587, 24.715], [0.638, 10.43, 20.04], [5.313, 8.606, 20.657], [8.366, 0.822, 19.068], [2.877, 6.568, 19.405], [2.834, 1.462, 19.902], [10.265, 4.624, 20.653], [8.84, 3.086, 23.219], [9.661, 1.312, 20.504], [2.476, 1.338, 22.944], [10.251, 4.834, 22.741], [9.048, 10.451, 16.882], [2.478, 8.339, 22.946], [5.002, 4.84, 22.756], [1.685, 9.684, 17.58], [10.207, 10.091, 24.692], [7.722, 1.335, 22.941], [8.038, 6.959, 17.078], [10.482, 9.086, 16.978], [10.284, 6.005, 14.453], [0.863, 3.672, 17.715], [7.8, 0.326, 17.707], [7.115, 1.517, 17.055], [0.598, 7.334, 16.136], [4.102, 1.464, 17.129], [3.097, 7.933, 15.74], [6.848, 9.639, 17.748], [4.095, 8.357, 18.918], [9.752, 5.275, 18.69], [0.599, 2.792, 20.147], [8.837, 3.223, 17.833], [4.463, 0.508, 18.38], [2.13, 6.814, 16.048], [4.867, 8.971, 16.774], [9.962, 4.197, 17.516], [7.175, 6.361, 15.916], [0.113, 9.68, 14.949], [9.637, 8.25, 18.731], [0.438, 9.273, 13.546], [4.968, 2.731, 17.046], [0.587, 7.792, 13.325], [8.082, 6.359, 14.675], [1.631, 10.163, 13.045], [5.956, 7.268, 15.801], [2.41, 6.318, 17.48]]}, "structure_after_r2SCAN": {"cell_angstrom": [10.5, 10.5, 30.0], "elements": "O O O O O Si Si O O O O O O O Si O O Si O O O Si Si Si Si O O Si O O O Si O Si O O O O O O O Si O O O Si O Si O O Si Si O O Si O Si O O Si Si O O O Si O Si O O Si O Si Hf Hf Hf Hf Hf O O O O Hf O O Hf O Hf Hf Hf O O O O Hf O Hf O O O O O O O O O O O O O O O Hf Hf O Hf O Hf O O O Hf O Hf O O O O Hf O Hf O Hf Hf Hf O O O O O O O O O Hf Y O P O O P O O O O O O O P Y P P O O P O O O O O O", "tags": "11101111001111100001111010001011000001101101100001000001001011000110000121212121212221212211122211122221221121121221221211112211111121221221221111111111111111111111111111", "positions_angstrom": [[3.586, 8.506, 12.402], [2.374, 7.482, 10.306], [2.202, 4.546, 9.972], [6.349, 4.383, 5.719], [6.889, 9.044, 9.135], [3.228, 7.104, 11.637], [1.942, 4.383, 11.546], [4.679, 6.554, 11.24], [3.03, 7.819, 6.071], [0.044, 4.913, 8.449], [10.433, 0.206, 9.997], [8.169, 3.266, 12.113], [8.079, 10.392, 11.125], [6.79, 5.169, 11.44], [3.05, 10.001, 12.051], [4.617, 9.996, 6.239], [5.6, 1.878, 5.725], [1.66, 4.864, 8.506], [2.139, 3.711, 7.473], [2.4, 5.789, 12.273], [7.143, 7.808, 11.384], [6.748, 3.571, 11.402], [2.466, 8.821, 9.387], [7.954, 4.515, 5.983], [6.237, 6.539, 10.872], [3.749, 8.804, 8.42], [10.024, 2.492, 7.405], [2.183, 3.877, 5.852], [6.616, 2.968, 9.876], [4.959, 3.397, 7.798], [9.96, 9.693, 12.599], [9.635, 3.144, 11.461], [3.728, 3.622, 5.422], [8.817, 10.15, 6.119], [9.662, 0.844, 5.387], [1.021, 2.878, 5.257], [1.15, 9.013, 8.418], [5.477, 2.966, 12.203], [6.392, 6.479, 9.257], [2.187, 6.271, 7.91], [0.347, 4.179, 11.889], [4.125, 2.249, 11.67], [5.723, 0.973, 8.198], [9.314, 8.477, 9.825], [2.617, 10.017, 10.479], [6.803, 7.678, 8.27], [1.872, 5.429, 5.444], [10.202, 9.527, 8.902], [5.679, 7.827, 7.101], [4.04, 0.75, 12.277], [5.149, 3.364, 6.17], [10.038, 2.383, 5.777], [9.385, 9.998, 7.62], [8.171, 4.303, 7.598], [5.798, 0.552, 6.616], [4.181, 2.16, 10.042], [9.48, 3.697, 8.346], [8.848, 3.365, 5.237], [10.097, 1.696, 11.983], [4.233, 8.568, 6.906], [7.849, 8.932, 10.444], [9.379, 3.162, 9.86], [7.244, 10.468, 6.236], [8.555, 5.945, 5.466], [9.135, 7.288, 6.186], [2.814, 3.135, 12.076], [5.387, 2.366, 8.98], [8.223, 7.359, 7.545], [0.26, 7.228, 6.363], [1.817, 6.752, 6.399], [8.934, 8.699, 5.384], [9.65, 0.269, 11.423], [2.257, 1.49, 24.334], [6.458, 4.794, 20.512], [4.851, 3.241, 23.249], [11.592, 8.733, 20.634], [10.1, 6.74, 23.226], [5.162, 3.364, 21.177], [3.735, 4.989, 22.953], [5.166, 4.881, 19.005], [8.98, 4.991, 22.941], [3.589, 3.375, 19.095], [6.222, 3.245, 24.722], [8.664, 10.235, 24.759], [7.516, 1.489, 24.345], [10.267, 10.152, 21.213], [4.852, 6.742, 23.246], [7.963, 3.586, 17.784], [10.098, 10.24, 23.225], [3.408, 3.238, 24.77], [11.159, 4.986, 16.182], [2.888, 5.312, 20.098], [5.539, 0.681, 15.901], [7.517, 4.99, 24.342], [11.466, 3.24, 24.701], [2.261, 4.988, 24.336], [2.962, 8.224, 20.063], [7.364, 10.476, 20.638], [3.949, 2.156, 17.361], [6.261, 1.497, 22.764], [6.262, 8.491, 22.762], [8.665, 6.74, 24.757], [3.407, 6.741, 24.762], [4.883, 10.112, 21.102], [8.981, 8.49, 22.938], [11.508, 1.494, 22.744], [7.15, 2.942, 19.649], [10.161, 3.316, 21.146], [11.509, 8.494, 22.746], [8.045, 5.12, 16.406], [3.345, 6.07, 14.876], [7.518, 8.488, 24.341], [9.386, 6.817, 19.109], [8.665, 3.242, 24.759], [2.26, 8.491, 24.333], [5.418, 6.686, 20.974], [4.85, 10.244, 23.245], [6.221, 10.244, 24.717], [10.591, 6.723, 20.944], [3.406, 10.241, 24.766], [3.741, 10.152, 19.283], [8.112, 5.201, 19.224], [6.07, 1.465, 20.542], [8.065, 7.687, 20.191], [11.467, 6.742, 24.7], [6.221, 6.742, 24.722], [1.93, 10.58, 20.112], [6.514, 8.744, 20.661], [9.527, 1.13, 19.213], [4.13, 6.726, 19.331], [4.111, 1.602, 19.837], [11.563, 4.778, 20.677], [10.098, 3.241, 23.226], [10.97, 1.478, 20.562], [3.733, 1.493, 22.951], [11.509, 4.989, 22.748], [10.485, 10.867, 17.128], [3.736, 8.494, 22.952], [6.259, 4.995, 22.763], [2.717, 9.783, 17.595], [11.465, 10.246, 24.699], [8.98, 1.49, 22.947], [9.39, 7.123, 17.104], [11.508, 9.157, 17.024], [11.57, 6.161, 14.464], [2.09, 3.772, 17.754], [9.117, 0.59, 17.818], [8.339, 1.679, 17.092], [1.949, 7.646, 15.963], [5.355, 1.628, 17.072], [4.472, 8.212, 15.792], [8.276, 9.816, 17.771], [5.344, 8.525, 18.879], [10.99, 5.397, 18.731], [1.91, 2.951, 20.203], [10.053, 3.405, 17.757], [5.722, 0.634, 18.298], [3.466, 7.109, 15.975], [6.255, 9.215, 16.798], [11.214, 4.353, 17.537], [8.484, 6.544, 15.951], [0.34, 9.482, 14.946], [10.849, 8.388, 18.798], [0.663, 9.285, 13.507], [6.201, 2.91, 17.024], [1.04, 7.888, 13.09], [9.358, 6.493, 14.702], [1.792, 10.289, 13.054], [7.294, 7.488, 15.846], [3.625, 6.522, 17.396]]}, "notes_on_the_results": {"note": "This is one small cell. Its step scatters from cell to cell by 0.6 to 1.2 V, depending on the layer, so only the mean of many is a prediction. A state's shares are as the DFT code divides it among the atoms, and another division would give other shares. In 26 of the 114 cells in the mean, cutting 3 bonds or fewer would part the two films. The other 88 have a mean shift of −0.44 ± 0.13 V."}, "run_times": ["melt and quench of 2 cells with the learned potential PET-MAD, 64 runs (170 atoms): 2,610 to 5,539 s each on 4 vCPUs (AMD EPYC, Intel Xeon).", "r²SCAN relaxation, 128 runs (170 atoms): 126 to 662 s each on 16 vCPUs (AMD EPYC, Intel Xeon).", "HSE06 single point, 3 runs (170 atoms): 481 to 887 s each on 16 vCPUs (AMD EPYC, Intel Xeon)."]}